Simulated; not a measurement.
{"formula": "Al2Sn(BO3)2F2", "space_group": "I4_1/amd", "property": "point defect", "of": {"defect": "B vacancy"}, "method": {"name": "HSE06 supercell at one k-point, with the atoms held where r²SCAN left them after a search in PBEsol, and corrected for its size", "program": "VASP 6.6.1, with our DFT code for the band gap and the permittivities, and pydefect 0.10.1 for the correction"}, "notes": ["Charges from +3 to −3 were calculated, in a supercell of 52 atoms whose images lie 9.8 Å apart. There, at one mean-value k-point, away from Γ, VASP relaxed 30 defect structures with PBEsol, and then, with r²SCAN, the best at each charge that the defect held. A relaxation stops, often at its first step in the second functional, once it is predicted to gain under 4 meV more in the first or 8 meV in the second, and that gain is counted. One that runs out of steps may have up to 50 meV left. The size correction (after Kumagai and Oba) uses a static permittivity of 4.4 to 6.1 by axis.", "At a charge of −1 or above, the vacancy's holes can bond the anions around it in many ways. So further starting structures brought those anions together, or moved one towards the empty site. The most promising new structures, if any, were also relaxed in r²SCAN, and count where it finds them clearly lower. A still lower one isn't ruled out.", "Only the nearest neighbours are listed, so longer bonds may be left out.", "The remaining notes are on the crystal's structure and ground state.", "The gap in r²SCAN is typically 20 to 30% too narrow, by our tests."], "caution": "Some of these results are doubtful; see the notes after them.", "values": {"host_band_gap_eV": 5.33, "stable_charges": [1, -1, -2, -3], "further_charges_may_be_stable": true, "transition_levels": [{"charges": "+1/-1", "above_valence_band_eV": 1.32, "below_conduction_band_eV": 4.01}, {"charges": "-1/-2", "above_valence_band_eV": 2.54, "below_conduction_band_eV": 2.79}, {"charges": "-2/-3", "above_valence_band_eV": 3.42, "below_conduction_band_eV": 1.91}]}, "structure": {"origin_choice": 2, "cell": {"a": 11.868, "c": 10.301}, "sites": [["Al", "16f", 0.1229, 0, 0], ["Sn", "8e", 0, 0.25, 0.1565], ["B", "16h", 0, 0.0851, 0.7761], ["O", "16h", 0, 0.0138, 0.8801], ["O", "32i", 0.0957, 0.1276, 0.72], ["F", "16g", 0.2294, 0.4794, 0.875]], "relaxed_in": "r²SCAN", "starting_structure": "a measured one from the Crystallography Open Database"}, "ground_state": {"method": "r²SCAN", "program": "our DFT code", "energy_above_hull_meV_per_atom": 0, "magnetic_order": "none"}, "notes_on_the_results": {"notes": ["VASP then ran HSE06 on six of the defect's structures and on the perfect cell, with the atoms held. Those are the states that were stable in r²SCAN or might become so, and the hybrid hasn't tested any other charge. The valence-band top is the perfect cell's highest level, moved by r²SCAN's step from its k-point to the true top, and the gap of 5.3 eV is HSE06's by our DFT code. These values leave out spin–orbit coupling, which narrows the ground state's gap by 0.02 eV.", "A hybrid can put a charge's structures and spins in another order than r²SCAN does, and tends to favour bonds between anions. So any other one that r²SCAN had relaxed was to be repeated too, if by r²SCAN's differences of energy it would come within 0.2 eV of being stable in HSE06, within 0.5 eV at a charge that HSE06 hadn't yet run, or within 0.8 eV where it has more such bonds than r²SCAN's choice. That added one run, at a charge of −1, but that changes none of the stable states.", "As the Fermi level rises through the gap, the defect's charge goes from +1 to −1, then −2, then −3. (+1/−1) lies 1.32 eV above the valence-band top and 4.01 eV below the conduction-band bottom. It takes more than one electron at once, but a charge between may be stable, so a negative U isn't shown. (−1/−2) lies 2.54 eV above the valence-band top and 2.79 eV below the conduction-band bottom. (−2/−3) lies 3.42 eV above the valence-band top and 1.91 eV below the conduction-band bottom.", "At a charge of −3, one Sn atom nearby moves 1.3 Å towards the site, and then has 3 O at 2.04 to 2.18 Å. At a charge of −2, with one unpaired electron and 85% of the atoms' spin on one Sn and two O, one Sn atom nearby moves 1.2 Å towards the site, and then has 3 O at 2.06 to 2.17 Å. At a charge of −1, one Sn atom nearby moves 1.3 Å towards the site, and then has 3 O at 2.10 to 2.16 Å, while one other Sn atom moves 1.1 Å towards the site. At a charge of +1, one O atom nearby moves 1.6 Å, into the empty site, and then has 2 O at 1.46 Å.", "At a charge of 0, HSE06 leaves a force of 1.1 eV/Å, net of any in the perfect cell, on an atom of a localised state that misses being stable by 0.08 eV, so that state might gain up to some tenths of an eV by relaxing.", "Where this defect's charge is −1, −2 or −3, an atom has left its site, or a carrier lies some way off, so the defect has no clear centre. The size correction's point charge is then put at whichever of several places, among the defect's parts, makes the correction largest. One point charge describes so extended a defect only roughly, so those energies and their levels are less sure.", "HSE06 often makes so wide a gap too narrow, by a few tenths of an eV or, in the widest, by over 2 eV, so levels may lie further from one edge or both than is given, and one just inside the true gap may be missed.", "Separate calculations, on this crystal or similar ones, suggest that, at a charge of 0, the vacancy may have a lower structure than this search found, in which an atom of another element has left its own site for the empty one. So the values that this is estimated to change most aren't given, and others may be off by some tenths of an eV. The other values and notes are for the structures that were found, which may persist behind a barrier that wasn't calculated."], "on_the_method": {"known_error": "This sort of defect wasn't checked systematically, but donors' levels deeper than 0.1 eV were 0.3 eV from measured ones on average, and anion vacancies' 0.5 eV."}}, "run_times": {"this_property": ["Our DFT code, r²SCAN single point (52 atoms, 3×3×3 k-mesh): 24 s on 4 vCPUs (AMD EPYC).", "Our DFT code, HSE06 single point (52 atoms, 2×2×2 k-mesh): 1.7 min on 16 vCPUs (AMD EPYC).", "Our DFT code, r²SCAN single point with band energies (52 atoms, 3×3×3 k-mesh, bands at 4 k-points): 11 s on 16 vCPUs (AMD EPYC).", "Our DFT code, r²SCAN DFPT Γ-point phonons, permittivity and Born charges with their ground state (52 atoms, 3×3×3 k-mesh, further k-points of its own for the field's response): 2.6 min on 16 vCPUs (AMD EPYC).", "pydefect, finite-size charge corrections, 41 runs: 2 to 4 s each on 4 vCPUs, summing to 99 s.", "Its runs, timed or not, include those on the perfect crystal, and the semilocal search for the defect's structures."]}}